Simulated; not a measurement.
{"formula": "C14H9ClN4O2", "space_group": "P2_1", "property": "relaxed structure and formation energy", "method": {"name": "r²SCAN+rVV10", "program": "dft", "known_error": "On molecular and organic crystals with hydrogen in our tests, none with a Hubbard U, it put 14 formation energies 0.1 eV per atom below their measured enthalpies, and made volumes 5% too small, on average. Its competing phases and elements may have used any of our builds. Put on one zero, their energies agreed within 0.13 meV per atom in nine of ten, but about one magnetic run in fifty ended in another state."}, "notes": ["The hull is built from a list of measured and predicted phases of these elements, in the same method. Most of those were relaxed by a learned potential and then loosely by DFT, which in a few left the potential's cell as it was.", "The formation energy leaves out zero-point energy, which matters with so much hydrogen.", "The cohesive energy is relative to free atoms, and not to free molecules.", "An organic compound can lie far above the hull and still keep, since its bonds change only over high barriers.", "The groups are judged by their atoms' distances, and leave out bonds to metals.", "A label such as C1 counts that element's sites, in the structure's order.", "The formation energy is relative to graphite, H₂ molecules, O₂ molecules, N₂ molecules and Cl₂ molecules.", "Our list of phases has no other structure of this formula, so none was compared.", "In a crystal of molecules, the gap in r²SCAN+rVV10 was typically 35 to 45% narrower than by G₀W₀ in our tests."], "values": {"formation_energy_eV_per_atom": 0.029, "energy_above_hull_meV_per_atom": 420, "cohesive_energy_eV_per_atom": 5.14, "band_gap_eV": 2.17, "gap_is_direct": true, "least_direct_gap_eV": 2.17, "density_g_per_cm3": 1.58, "volume_Å3_per_atom": 10.56, "magnetic_order": "none", "covalent_groups_of_non_metals_per_formula_unit": {"C14H9ClN4O2": 1}, "dimensions_of_bonding": 0, "is_polar": true, "nearest_neighbours_Å": {"C–H": 1.08, "O–N": 1.22, "N–N": 1.3, "C–N": 1.35, "C–C": 1.38, "C–Cl": 1.73}, "neighbours": {"C1, C3, C4, C5, C6, C7, C10 and C13": "1 H at 1.08 Å and 2 C at 1.39 to 1.40 Å (C–C–C 119 to 121°)", "C2": "2 C at 1.39 Å (122° apart) and 1 Cl at 1.73 Å", "C8": "3 C (2 at 1.40 and 1 at 1.45 Å)", "C9, C11 and C12": "2 C at 1.38 to 1.45 Å and 1 N at 1.37 to 1.46 Å", "C14": "1 H at 1.08 Å, 1 N at 1.35 Å and 1 C at 1.38 Å (N–C–C 105°)", "H1, H2, H3, H4, H5, H6, H7, H8 and H9": "1 C at 1.08 Å", "O1 and O2": "1 N at 1.22 to 1.23 Å", "N1": "1 N at 1.30 Å and 1 C at 1.37 Å (N–N–C 110°)", "N2": "2 N at 1.30 and 1.36 Å (107° apart)", "N3": "2 O at 1.22 and 1.23 Å (125° apart) and 1 C at 1.46 Å", "N4": "2 C at 1.35 and 1.41 Å and 1 N at 1.36 Å", "Cl": "1 C at 1.73 Å"}, "lowest_mixture_of_other_formulas": [{"formula": "C", "share_of_atoms": 0.438}, {"formula": "NH4CH2O2N", "space_group": "Ibam", "share_of_atoms": 0.229, "formation_energy_eV_per_atom": -0.731, "structure_is_from": "the Materials Project"}, {"formula": "NH4Cl", "space_group": "P-43m", "share_of_atoms": 0.2, "formation_energy_eV_per_atom": -0.706, "structure_is_from": "the Materials Project"}, {"formula": "NH4HCO3", "space_group": "Pccn", "share_of_atoms": 0.083, "formation_energy_eV_per_atom": -0.965, "structure_is_from": "the Materials Project"}, {"formula": "N2", "space_group": "P4_2/mnm", "share_of_atoms": 0.05, "formation_energy_eV_per_atom": -0.047, "structure_is_from": "the Materials Project"}], "energy_above_that_mixture_meV_per_atom": 420}, "structure": {"cell": {"a": 7.533, "b": 6.809, "c": 12.357, "beta": 91.23}, "sites": [["C", "2a", 0.0252, -0.0019, 0.3747], ["C", "2a", 0.0855, 0.3951, 0.1375], ["C", "2a", 0.0751, 0.0728, 0.4755], ["C", "2a", 0.145, 0.393, 0.032], ["C", "2a", 0.152, 0.958, 0.2979], ["C", "2a", 0.1973, 0.4419, 0.2248], ["C", "2a", 0.2526, 0.1095, 0.5], ["C", "2a", 0.3222, 0.441, 0.0127], ["C", "2a", 0.3294, 0, 0.3201], ["C", "2a", 0.3733, 0.4885, 0.2048], ["C", "2a", 0.3775, 0.0769, 0.4212], ["C", "2a", 0.3892, 0.4359, 0.9032], ["C", "2a", 0.4351, 0.4892, 0.0999], ["C", "2a", 0.4503, 1.0005, 0.1351], ["H", "2a", -0.0253, 0.1036, 0.5346], ["H", "2a", 0.0562, 0.3538, 0.9654], ["H", "2a", 0.113, 0.4691, 0.6446], ["H", "2a", 0.1135, 0.8925, 0.221], ["H", "2a", 0.1479, 0.4394, 0.3065], ["H", "2a", 0.2956, 0.1687, 0.5777], ["H", "2a", 0.3382, 0.0741, 0.0979], ["H", "2a", 0.4626, 0.5214, 0.2722], ["H", "2a", 0.4269, 0.0231, 0.9139], ["O", "2a", 0.3623, 0.7337, 0.622], ["O", "2a", 0.3774, 0.5931, 0.465], ["N", "2a", 0.2945, 0.3583, 0.818], ["N", "2a", 0.3861, 0.3716, 0.7308], ["N", "2a", 0.4398, 0.6378, 0.5543], ["N", "2a", 0.4578, 0.9595, 0.2419], ["Cl", "2a", 0.1334, 0.8341, 0.8381]], "relaxed_in": "r²SCAN+rVV10", "before_relaxation": {"source": "a measured one from the Crystallography Open Database", "space_group": "P2_1", "cell": {"a": 7.705, "b": 7.191, "c": 12.34, "beta": 92.39}, "sites": [["C", "2a", 0.037, 0, 0.3693], ["C", "2a", 0.0768, 0.3921, 0.1292], ["C", "2a", 0.0883, 0.079, 0.4685], ["C", "2a", 0.144, 0.3859, 0.0258], ["C", "2a", 0.1615, 0.9611, 0.2948], ["C", "2a", 0.1795, 0.4442, 0.2182], ["C", "2a", 0.2586, 0.1166, 0.4925], ["C", "2a", 0.3151, 0.4344, 0.0126], ["C", "2a", 0.3317, 0.001, 0.3163], ["C", "2a", 0.3496, 0.4897, 0.2048], ["C", "2a", 0.3822, 0.0808, 0.4158], ["C", "2a", 0.3881, 0.4295, 0.9023], ["C", "2a", 0.4184, 0.4868, 0.1022], ["C", "2a", 0.4589, 0.9987, 0.1314], ["H", "2a", 0.0054, 0.1063, 0.5188], ["H", "2a", 0.0739, 0.3495, 0.9664], ["H", "2a", 0.0794, 0.4737, 0.6467], ["H", "2a", 0.1279, 0.9068, 0.2288], ["H", "2a", 0.1335, 0.4485, 0.2867], ["H", "2a", 0.2925, 0.1659, 0.5598], ["H", "2a", 0.3726, 0.0595, 0.0901], ["H", "2a", 0.42, 0.5229, 0.2647], ["H", "2a", 0.4663, 0.0199, 0.9062], ["O", "2a", 0.3646, 0.7332, 0.6266], ["O", "2a", 0.3748, 0.5956, 0.4716], ["N", "2a", 0.2985, 0.3522, 0.8168], ["N", "2a", 0.3917, 0.3719, 0.73], ["N", "2a", 0.4411, 0.6396, 0.5603], ["N", "2a", 0.461, 0.9587, 0.2392], ["Cl", "2a", 0.1381, 0.8301, 0.8542]]}}, "measured": ["Measured at 297 K: a = 7.705 Å, b = 7.191 Å, c = 12.340 Å and β = 92.39° (Ramana et al., CrystEngComm, 2013; COD 7209865). The relaxed volume is 7.2% smaller. In the measured cell, the relaxed fractional coordinates put every atom but H within 0.21 Å of its measured place, and every H within 0.34 Å. A measured place of H is often rough, above all where it was found with X-rays, which hardly see H and put it too near the atom that it is bonded to."], "notes_on_the_results": {"notes": ["DFT reaches this structure both by itself and after a learned potential has taken the relaxation's first steps. No distortion of lower symmetry was looked for, except any that an order of spins or orbitals brings, so the crystal may be unstable against one.", "Its volume ends 7% smaller than in the measured structure from which it began. The calculation leaves out thermal and zero-point expansion.", "The strongest bonds, judged by their lengths, form separate C₁₄H₉O₂N₄Cl groups, and the shortest contact between those is H–N at 2.39 Å. Between atoms other than H it is C–O at 3.07 Å.", "No moments survive from a start with parallel spins.", "The band gap is direct, at Γ."]}, "run_times": {"relaxation_and_ground_state": ["The learned potential PET-MAD, first guess at the structure, which DFT may not use (60 atoms): 52 s on 4 vCPUs (AMD EPYC).", "r²SCAN+rVV10 single point, 2 runs (60 atoms, 18 k-points, spin-polarised): 19 to 21 s each on 16 vCPUs.", "r²SCAN+rVV10 relaxation, 4 runs (60 atoms): from 15 s (18 k-points, 2 steps) to 53 s (18 k-points, 14 steps) on 16 vCPUs (AMD EPYC), summing to 2.0 min.", "r²SCAN+rVV10 single point with band energies, 2 runs (60 atoms, 18 k-points): 15 s (bands at 11 k-points) and 34 s (bands at 66 k-points) on 16 vCPUs (AMD EPYC).", "Together these used 59 vCPU-minutes."]}}